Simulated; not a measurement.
{"material": "amorphous La₀.₉Ga₀.₁O₁.₅ on SiGe", "family": "amorphous insulators on silicon, germanium and other cubic channels", "design": {"channel": "SiGe", "host": "La", "guest": "Ga", "share": 0.1, "nitrogen": 0}, "what": "band alignment of amorphous La₀.₉Ga₀.₁O₁.₅ and SiGe(001), as the mean of 10 stacks", "method": "A stack is periodic, with two abrupt interfaces on SiGe(001), and has no native oxide, interlayer, hydrogen or fixed charge. The insulator has just enough extra anions to take the electrons of the faces' cut bonds. The channel is an unstrained, ordered cell of eight atoms, and not a random alloy. The insulator was melted and quenched between the faces by the learned potential PET-MAD, with every mass set to 25 u, under restraints that keep the channel whole, its back bonds free of anions, the anions apart and the film unpolarised. Then r²SCAN relaxed it for up to about eight steps at one k-point, with the channel's inner planes held, and lined up the two sides by the potentials at their atoms. The insulator's edges are medians over 6 cells of the glass alone, which PET-MAD quenched and r²SCAN relaxed. They are from PBE0 with 1/ε∞ of exact exchange, in one snapshot of PET-MAD's zero-point and 300 K vibrations. The channel's edges are HSE06's at r²SCAN's lattice, with the valence edge raised as spin–orbit coupling raises r²SCAN's. The code is our DFT code, but for the channel's lattice and spin–orbit shift and the glass's ε∞, which are VASP's. The optical permittivity is from r²SCAN in VASP.", "check_against_measurements": {"summary": "This method failed its check, against internal photoemission from one group on 12 channels and photoemission from seven groups on silicon. Between channels, a change in the insulator's conduction edge over the channel's valence edge was 0.68 eV off (root mean square), where 0.5 was allowed and predicting no change gives 0.70. A change of insulator was 0.69 eV off for electrons, against 0.64, and 0.87 for holes, against 0.92. Without silica, both were about twice as far off as predicting no change. Against internal photoemission, the conduction edges of insulators other than silica lay 0.5 eV too low on silicon, on average, and 0.5 eV too high on germanium. Barriers for holes were 0.7 eV too high on average, and Al₂O₃'s and HfO₂'s on silicon 0.9 to 2.3 eV too high. Nine of the alloy channels weren't compared, SiGe among them. The channel's gap, which the barrier for electrons subtracts, is unchecked, as are the density, the permittivity and the bonds.", "properties": {}}, "caveats": ["The potential feels no long-range field, and it sets where the ions near the interface end up, and so the interface's dipole. Melting eight pairs again in r²SCAN moved their mean barriers by up to 0.7 eV, and the standard errors leave that out.", "A stack has a gap if r²SCAN gives it over 0.3 eV at its one k-point. The others are averaged in, and the mean is unsound if they are the majority.", "By our own rule, a cell is partly crystallised if its cations' strongest Bragg peak is over half a perfect crystal's. Glassy ones have 0.15 to 0.4 of it, and some lie between.", "The hybrid's gaps of these glasses can miss those of real films by about 2 eV either way. Silica's is 9.9 eV against a measured 8.9 (Afanas'ev and Stesmans, 2000)."], "percent_of_stacks_with_a_gap": 90.0, "channel_gap_ev": 0.881, "values": {"electron_barrier_ev": 2.172, "hole_barrier_ev": 2.157, "insulator_gap_ev": 5.21, "density_g_cm3": 5.923, "optical_permittivity": 4.072}, "standard_errors_of_sampling": {"electron_barrier_ev": 0.164, "hole_barrier_ev": 0.113, "insulator_gap_ev": 0.097, "density_g_cm3": 0.079, "optical_permittivity": 0.043}, "standard_deviation_between_stacks_ev": 0.338, "with_the_glass_edges_from": {"r2scan": {"electron_barrier_ev": 1.572, "hole_barrier_ev": 1.234}, "hse06": {"electron_barrier_ev": 1.903, "hole_barrier_ev": 1.901}, "dielectric_dependent_pbe0_at_rest": {"electron_barrier_ev": 2.239, "hole_barrier_ev": 2.265}}, "partly_crystallised_but_counted_with_the_rest": {"stacks": "4 of 10", "cells_of_the_glass": "0 of 6"}, "definitions": "The barrier for holes is the channel's valence edge less the insulator's, and that for electrons is the insulator's conduction edge less the channel's. By our own rule, the glass's valence edge passes over one filled level for every 20 anions, which in oxides usually puts it 0.2 to 0.7 eV under the highest, and with nitrogen can put it further. Its conduction edge passes over up to as many empty levels that are spread over fewer than ten atoms.", "run_times": ["r²SCAN and HSE06 on the channel's crystal in our DFT code (8 atoms): 40 s on 16 vCPUs (AMD EPYC).", "melt, quench and vibrations of the glass with PET-MAD, 6 runs (95 atoms): 1,772 to 2,278 s each on 4 vCPUs (AMD EPYC, Intel Xeon).", "r²SCAN relaxation of the glass in our DFT code, 6 runs (95 atoms): 140 to 1,035 s each on 16 vCPUs (AMD EPYC).", "levels of the glass in our DFT code, once with HSE06 and twice with dielectric-dependent PBE0, 6 runs (95 atoms): 300 to 562 s each on 16 vCPUs (AMD EPYC, Intel Xeon).", "melt and quench of the insulator on the channel with PET-MAD, 10 runs (209 atoms): 500 to 1,359 s each on 16 vCPUs (AMD EPYC, Intel Xeon).", "r²SCAN relaxation of the stack in our DFT code, 10 runs (209 atoms): 167 to 677 s each on 16 vCPUs (AMD EPYC, Intel Xeon)."]}